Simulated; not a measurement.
{"formula": "EuZn2P2", "space_group": "P-3m1", "property": "relaxed structure and ground state", "method": {"name": "AM05", "program": "VASP 6.6.1", "in_general": "The crystal is relaxed with density functional theory in VASP, a plane-wave PAW code, using AM05, a GGA functional, with spin. DFT starts from a learned potential's guess (PET-MAD or PET-OMat) where that lies near the starting structure, and from the starting structure too where the guess goes far. A few collinear magnetic orders are tried wherever a moment survives, and the relaxation keeps the starting symmetry unless such an order lowers it. All this is at 0 K, for perfectly ordered crystals, without zero-point energy, spin–orbit coupling, a Hubbard U or long-range dispersion forces. VASP gives the energies, forces and stresses, and our own optimiser moves the atoms and the cell, with the stress corrected for the finite cutoff."}, "notes": ["Eu's 4f electrons are in the valence. Functionals often place such levels poorly, and we haven't tested AM05 on them."], "structure": {"cell": {"a": 4.02, "c": 6.719}, "sites": [["Eu", "1a", 0, 0, 0], ["Zn", "2d", "1/3", "2/3", 0.3643], ["P", "2d", "1/3", "2/3", 0.7347]], "relaxed_in": "AM05", "starting_structure": "a calculated one from the Materials Project", "before_relaxation": {"space_group": "P-3m1", "cell": {"a": 4.064, "c": 6.911}, "sites": [["Eu", "1a", 0, 0, 0], ["Zn", "2d", "1/3", "2/3", 0.3659], ["P", "2d", "1/3", "2/3", 0.7298]]}}, "values": {"volume_Å3_per_atom": 18.81, "density_g_per_cm3": 6.09, "formation_energy_eV_per_atom": -0.743, "band_gap_eV": 0.0, "magnetic_order": "ferromagnetic", "net_spin_moment_μB_per_formula_unit": 6.99, "largest_atomic_spin_moment_μB": 6.67}, "notes_on_the_results": {"notes": ["Relaxed EuZn₂P₂: space group P-3m1, 5 atoms in the primitive cell, 18.81 Å³ per atom, 6.09 g/cm³", "Neighbours: Eu has 6 P at 2.93 Å and 6 Zn at 3.37 Å [EuP₆ octahedron, angles 87 to 93°]. Zn has 4 P (3 at 2.41 and 1 at 2.49 Å), 3 Zn at 2.95 Å and 3 Eu at 3.37 Å [ZnP₄ tetrahedron, angles 106 to 113°]. P has 4 Zn (3 at 2.41 and 1 at 2.49 Å) and 3 Eu at 2.93 Å.", "Formation energy: −0.743 eV per atom, from hcp Eu (space group P6_3/mmc, ferromagnetic in AM05; AM05 puts this form 16 meV per atom lower than bcc Eu), hcp Zn (space group P6_3/mmc) and black P (space group Cmce; measured enthalpies usually start from red P or else from white P, which lies higher).", "Magnetism: ferromagnetic, with a net moment of 6.99 μB per formula unit (μ₀M = 0.866 T). The moments within atomic spheres, whose radii are about 0.4 of each atom's shortest bond and so grow with it, are Eu 6.67 μB.", "This is the lowest state found from seven collinear starts. On the structure relaxed from parallel spins, rougher runs with fewer k-points give the states these energies in meV per Eu, by the share of Eu–Eu pairs that are opposed: parallel, 0; none at 4.02 Å, all at 6.72 Å and none at 6.96 Å, +10.1; 1/3 at 4.02 Å, none at 6.72 Å and 2/3 at 6.96 Å, +26; 2/3 at 4.02 Å, all at 6.72 Å and 2/3 at 6.96 Å, +37. With the full k-points, and relaxed only where that promised a gain, the best other state lies 9.1 meV per Eu higher. The list leaves out further states, from +38 up.", "Band gap (AM05): none, as the valence and conduction bands overlap, by at least 0.45 eV. The density of states at the Fermi level, averaged over about 0.1 eV, is 0.25 per eV per atom. Its spin polarisation is 89%, in favour of the majority spin. It is on the verge of being a half-metal, and isn't counted as one: the minority spin has a gap of 0.75 eV, with the Fermi level within 0.05 eV of its upper edge."]}, "run_times": {"this_calculation": ["VASP, AM05 single point, 7 runs (spin-polarised): from 30 s (5 atoms, 288 k-points, light settings) to 2.6 min (10 atoms, 288 k-points) on 16 vCPUs, summing to 10 min.", "VASP, AM05 single point, 3 runs (20 atoms, 72 k-points, spin-polarised, light settings): 3.5 to 7.6 min each on 32 vCPUs, summing to 16 min.", "The learned potential PET-OMat, finite-difference Hessian to precondition DFT's relaxation (5 atoms): 11 s on 4 vCPUs (AMD EPYC).", "VASP, AM05 relaxation (5 atoms, 243 k-points, spin-polarised, 4 steps): 2.8 min on 16 vCPUs (AMD EPYC).", "VASP, AM05 single point with band energies (5 atoms, 576 k-points, bands at 630 k-points, spin-polarised): 4.8 min on 16 vCPUs (Intel Xeon).", "Together these used 13 vCPU-hours."]}}